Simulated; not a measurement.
{"step": "Mo(NH3)I4* → Mo(NH2)I4* + H*", "face": "β-Mo₂N(001)", "about": "Part of a network of reactions for the thermal atomic layer deposition of Mo2N on itself. The slab was cut from the crystal at rev-vdW-DF2's lattice (a = 4.244, c = 7.987 Å), and is 10.3 Å thick, with its lowest 67% of atoms held and Mo and N outermost. In rev-vdW-DF2 it had the lowest surface energy of 12 endings with the film's own formula, of 8 low-index faces that aren't polar, each in its smallest cell. In rev-vdW-DF2's tests of this slab with Cl, CO and an adatom, a finer k-mesh than the energies' moved an energy of adsorption by up to 0.03 eV (1.3%), a wider cell (where the site was the same) by 0.01 eV (0.4%), and more held layers by 0.01 eV (0.6%), where the percentages are of those energies' mean size. In rev-vdW-DF2 3.5% of the bulk crystal's phonon modes are imaginary, down to 125i cm⁻¹, so it may distort, though this slab didn't. By that functional's static energies this ending would take up more N wherever the film is stable, so a lone fragment here binds to a face that would probably be partly covered. Vibrations are taken on a rigid slab, so by the reduced mass the stretch of a bond to one of its N, other than H's, can be a quarter or more too low. The film is taken to be this form of the crystal, though it may grow in another, or be amorphous.", "method": "Plane-wave PAW DFT in our DFT code. rev-vdW-DF2 made the structures and vibrations, from starts that learned potentials proposed, and r²SCAN+rVV10, optB88-vdW and RPBE are single points on those structures. optB88-vdW is close kin to rev-vdW-DF2, so their agreement shows little, and RPBE has no dispersion, so it binds large fragments too weakly. A star marks what is adsorbed. Each fragment is alone in its cell on a clean face, where a film that grows is crowded and rough. Energies are electronic, with no zero-point energy unless they say so. The slab is Mo72N36, with its lowest 72 atoms held, in a cell of 1.08 nm² by 27.5 Å, with a dipole correction. Its k-mesh is 2×2 shifted for structures and 3×3 shifted for energies, which are extrapolated from a Gaussian smearing of 0.2 eV. Each energy had a search for lower electronic states. rev-vdW-DF2's also tested for a magnet, and the other methods have spin only where it found one. Wavenumbers are with the slab held still, so by the reduced mass the stretch of a bond to one of its atoms is too low, by up to about half where that atom is much the lighter. Reactants and products are each at their lowest found, and apart, from runs that aren't among those timed here. Atoms count as bonded within 1.22 times the sum of their covalent radii plus 0.1 Å, and hollows of different stacking aren't told apart.", "search": "The learned potential PET-MAD began 36 scans and 80 guesses with the bonds half made, and refined the lowest, which it also tried at 24 other places. Another learned potential climbed from 32 copies of the lowest tops. DFT tried 2 of the lowest paths, and a lower one may exist. Moves between sites and conformers are taken to be faster than the step. One calculator jumped between all these structures, which is the likely cause of any warning on its trajectory's energy.", "known_errors": ["Against 15 barriers of small molecules on Ru, Rh, Ir and NiAl, derived from measurements (three are those of functionals that match molecular beams, one of them RPBE), the mean absolute error was 0.41 eV (46% of the mean size) in rev-vdW-DF2, 0.50 (55%) in r²SCAN+rVV10, 0.35 (39%) in optB88-vdW and 0.16 (18%) in RPBE. On average rev-vdW-DF2 put the 7 from the gas 0.56 eV (77%) too low, the 5 splittings on the surface 0.29 eV (31%) too low and the 3 recombinations 0.28 eV (22%) too high. In rev-vdW-DF2, 29 differences between them of over 0.2 eV (0.87 on average) were 58% off, and 86% had the right sign. So rev-vdW-DF2 missed our pass mark (0.2 eV and 25%, with differences under 50% off and 85% right in sign). RPBE met it. Trends between faces are barely tested. No measured case had a halogen, a precursor or a large ligand, or was on Mo or a silicide.", "In all 26 whole reactions that were checked against tabulated enthalpies (of metal halides, carbonyls and RuO₄), all four methods put the way from the gaseous precursor to the film too far uphill, by a mean 1.6 to 1.9 eV a molecule (47% to 57% of the mean size). Their spread doesn't show this error, and how it's shared among the steps is unknown.", "A random 162 steps were searched again on PET-MAD alone, about three times as hard and from another seed. In rev-vdW-DF2 its top was over 0.1 eV lower (about 14% of a typical barrier) in 24, and that much higher in 11. Only 10 of the lower ones were converged saddles that lead to the products, and those were at most 0.5 eV lower.", "As a test of the program alone, VASP made r²SCAN+rVV10 single points on the same structures for 1099 steps of smaller fragments without spin. Its barriers differed from our DFT code's by a mean 0.004 eV (0.6% of their mean size), and by at most 0.03."], "outcome": "On the lowest proposed path DFT couldn't converge this step's saddle, so the barrier is only an estimate, which may be too high or too low. The top is no stationary point: DFT relaxed it with its reacting coordinates held where PET-MAD's path was highest, and with springs on any other bond within the adsorbate that was about to part. Its distances from the slab were held too, as a first relaxation slid away from that point or was otherwise unsound. ", "in_rev-vdW-DF2": {"apart": {"Mo(NH2)I4*": "Mo to 3 Mo and 1 N; I to 3 Mo; I to 2 Mo; I to 4 Mo; N to 1 Mo", "H*": "H to 4 Mo"}, "at_the_top": {"bonds_to_the_slab_Å": {"Mo1–Mo(s)": [2.81, 2.86, 3.0, 3.08], "I3–Mo(s)": [2.74], "I4–Mo(s)": [2.76], "I5–Mo(s)": [2.73], "N6–Mo(s)": [2.21], "H9–Mo(s)": [1.87]}, "own_bonds_Å": {"Mo1–I2": 2.84, "Mo1–I3": 2.94, "Mo1–I4": 2.85, "Mo1–I5": 2.85, "Mo1–N6": 2.19, "N6–H7": 1.03, "N6–H8": 1.03}, "bader_charge_e": -1.05, "bader_charges_e": {"Mo1": 0.77, "I2": -0.47, "I3": -0.35, "I4": -0.37, "I5": -0.35, "N6": -1.08, "H7": 0.39, "H8": 0.39, "H9": 0.02}, "work_function_eV": {"clean": 4.15, "with_it": 4.97}, "d_band_centre_of_the_bonded_atoms_when_clean_eV": -0.3, "moment_of_the_cell_μB": 0.21, "largest_move_of_a_slab_atom_Å": 0.2, "wavenumbers_cm-1": "1187i 11i 28 33 50 54 61 71 79 97 118 124 128 136 148 155 193 346 368 512 656 912 1041 1425 1503 3286 3362", "structure_Å": "Mo1 0.00 0.00 1.83; I2 0.13 -0.33 4.64; I3 -2.15 -1.96 2.23; I4 -1.91 2.02 2.45; I5 2.06 1.90 2.38; N6 1.51 -1.57 2.02; H7 2.28 -1.23 2.61; H8 1.08 -2.37 2.51; H9 2.26 -2.36 1.14; Mo(s) -1.42 -1.25 -0.31; Mo(s) 1.53 1.63 -0.29; Mo(s) -1.39 1.67 -0.24; Mo(s) 1.48 -1.30 -0.18"}}, "notes": ["Mo(NH3)I4* has no energy, as it relaxed to Mo(NH3)I* + 3 I*."], "doubts": ["Some of these results are doubtful; see the notes after them."], "notes_on_the_results": {"doubts": ["The top has a moment in r²SCAN+rVV10 that differs from rev-vdW-DF2's by over 2 μB, so that energy may include the slab's own magnetism."]}, "run_times": ["a search for a fragment's poses with the learned potential PET-MAD (117 atoms): 1,659 s on 16 vCPUs (Intel Xeon).", "a search for a step's saddles with the learned potential PET-MAD (117 atoms): 5,095 s on 16 vCPUs (AMD EPYC).", "rev-vdW-DF2 search for a saddle and its ends in our DFT code, with the learned potential PET-MAD choosing the steps, 3 runs (117 atoms): 343 to 13,353 s each on 16 vCPUs (AMD EPYC, Intel Xeon).", "rev-vdW-DF2 relaxation of a slab in our DFT code (108 atoms): 56 s on 16 vCPUs (AMD EPYC).", "rev-vdW-DF2 single point on a slab in our DFT code, with a search for lower electronic states, 2 runs (108 atoms): 31 to 1,487 s each on 16 vCPUs (AMD EPYC, Intel Xeon).", "r²SCAN+rVV10 single point on a slab in our DFT code, with a search for lower electronic states (108 atoms): 227 s on 16 vCPUs (AMD EPYC).", "optB88-vdW single point on a slab in our DFT code, with a search for lower electronic states (108 atoms): 95 s on 16 vCPUs (Intel Xeon).", "RPBE single point on a slab in our DFT code, with a search for lower electronic states (108 atoms): 122 s on 16 vCPUs (Intel Xeon).", "searches for saddles and their ends with a learned potential, and not DFT (117 atoms): 9 s on one shared H100.", "rev-vdW-DF2 relaxation of a held top in our DFT code, with the learned potential PET-MAD choosing the steps (117 atoms): 637 s on 16 vCPUs (Intel Xeon).", "rev-vdW-DF2 single point on a slab in our DFT code, with a search for lower electronic states (117 atoms): 1,009 s on 32 vCPUs (Intel Xeon).", "r²SCAN+rVV10 single point on a slab in our DFT code, with a search for lower electronic states (117 atoms): 4,570 s on 32 vCPUs (Intel Xeon).", "optB88-vdW single point on a slab in our DFT code, with a search for lower electronic states (117 atoms): 372 s on 32 vCPUs (AMD EPYC).", "RPBE single point on a slab in our DFT code, with a search for lower electronic states (117 atoms): 337 s on 32 vCPUs (Intel Xeon).", "rev-vdW-DF2 force constants of an adsorbate by finite differences in our DFT code, 2 runs (117 atoms): 1,841 to 3,685 s each on 16 vCPUs (AMD EPYC, Intel Xeon)."]}